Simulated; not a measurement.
{"formula": "AgNi4S8", "space_group": "F-43m", "property": "magnetic ground state among collinear orders", "method": {"name": "r²SCAN", "program": "dft", "known_error": "On metals of V to Ni other than oxides and halides in our tests, it told rightly whether a magnet has a net moment or is an antiferromagnet in 82 of 96, made strong magnets' net moments 14% too large on average, and gave moments to 13 of 22 that have no magnetic order. Its competing phases and elements may have used any of our builds. Put on one zero, their energies agreed within 0.13 meV per atom in nine of ten, but about one magnetic run in fifty ended in another state."}, "notes": ["The moments are spins alone, and a site's is that within a sphere whose radius is about 0.4 of its atom's shortest bond.", "The polarisation is averaged over about 0.1 eV.", "Moments that are too large can reverse the polarisation's sign, as they do in iron.", "In our tests r²SCAN made most magnetic metals' net moments too large, a few by over half. A weak moment can be several times too large, and even a large one may not be real."], "caution": "Some of these results are doubtful; see the notes after them.", "structure": {"cell": {"a": 9.66}, "sites": [["Ag", "4a", 0, 0, 0], ["Ni", "16e", 0.3776, 0.3776, 0.3776], ["S", "16e", 0.1425, 0.1425, 0.1425], ["S", "16e", 0.6115, 0.6115, 0.6115]], "relaxed_in": "r²SCAN", "starting_structure": "a calculated one from the Alexandria database"}, "values": {"magnetic_order": "ferromagnetic", "kind_of_order_is_decided_in_this_method": false, "net_moment_μB_per_formula_unit": 0.7, "magnetisation_T": 0.036, "site_moments_μB": {"Ni": 0.17}, "spin_polarisation_at_fermi_level_percent": 47, "list_of_orders": [{"order": "parallel spins (0.1 μB on Ni)", "energy_meV_per_magnetic_atom": 0}, {"order": "no moments", "energy_meV_per_magnetic_atom": 3.9}]}, "ground_state": {"method": "r²SCAN", "program": "dft", "energy_above_hull_meV_per_atom": 96}, "notes_on_the_results": {"notes": ["By their coarse meshes of k-points, the list's energies can be several meV off.", "The magnetic order is undecided, since the lowest states are too close to rank with confidence. One of them has no moments, and the values are for another. DFT often gives a metal weak moments that the real one lacks, so this one's may not be real.", "This is the lowest state found from six collinear starts. The list's distances and energies, per Ni, are from rougher runs with fewer k-points, on the structure relaxed from parallel spins. With the full k-points, and relaxed only where that promised a gain, the best other state lies 1.0 meV per Ni higher."]}}